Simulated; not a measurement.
{"formula": "NaFeO2", "space_group": "Pna2_1", "property": "relaxed structure and ground state", "method": {"name": "LDA", "program": "dft", "in_general": "The crystal is relaxed with density functional theory in a plane-wave PAW code, using LDA, the local density approximation, with spin. DFT starts from a learned potential's guess (PET-MAD or PET-OMat) where that lies near the starting structure, and from the starting structure too where the guess goes far. A few collinear magnetic orders are tried wherever a moment survives, and the relaxation keeps the starting symmetry unless such an order lowers it. All this is at 0 K, for perfectly ordered crystals, without zero-point energy, spin–orbit coupling, a Hubbard U or long-range dispersion forces.", "caveats": ["Its PAW files were made for PBE, and in tests two programs' LDA formation energies typically differed by 0.01 eV per atom, and by 0.02 in oxides."]}, "values": {"volume_Å3_per_atom": 12.59, "density_g_per_cm3": 3.65, "formation_energy_eV_per_atom": -1.637, "band_gap_eV": 1.21, "least_direct_gap_eV": 1.23, "magnetic_order": "antiferromagnetic", "net_spin_moment_μB_per_formula_unit": 0.0, "largest_atomic_spin_moment_μB": 2.96}, "structure": {"cell": {"a": 5.555, "b": 6.846, "c": 5.297}, "sites": [["Na", "4a", 0.0808, 0.1231, 0], ["Fe", "4a", 0.0699, 0.628, 0.0113], ["O", "4a", 0.0438, 0.5863, 0.3482], ["O", "4a", 0.1148, 0.1614, 0.4285]], "relaxed_in": "LDA", "starting_structure": "a measured one from the Crystallography Open Database", "before_relaxation": {"space_group": "Pna2_1", "cell": {"a": 5.672, "b": 7.136, "c": 5.377}, "sites": [["Na", "4a", 0.084, 0.151, 0], ["Fe", "4a", 0.062, 0.63, 0.011], ["O", "4a", 0.043, 0.584, 0.35], ["O", "4a", 0.12, 0.153, 0.438]]}}, "measured": ["Measured at an unlisted temperature: a = 5.672 Å, b = 7.136 Å and c = 5.377 Å (Bertaut et al., Journal de physique, 1964; COD 1008191). The relaxed volume is 7.4% smaller. In the measured cell, the relaxed fractional coordinates put every atom within 0.20 Å of its measured place."], "notes_on_the_results": {"notes": ["Relaxed NaFeO₂: space group Pna2_1, 16 atoms in the primitive cell, 12.59 Å³ per atom, 3.65 g/cm³", "Neighbours: Na has 4 O (1 at 2.25, 2 at 2.26 and 1 at 2.29 Å) [NaO₄ tetrahedron, angles 105 to 124°; 1 more O at 3.04 Å]. Fe has 4 O (1 at 1.81 and 3 at 1.82 Å) [FeO₄ tetrahedron]. O1 has 2 Fe at 1.81 and 1.82 Å (129° apart) and 2 Na at 2.25 and 2.26 Å. O2 has 2 Fe at 1.82 Å (126° apart) and 2 Na at 2.26 and 2.29 Å. The shortest Na–Fe distance is 3.21 Å, Fe–Fe 3.24 Å and Na–Na 3.27 Å.", "DFT ends in this structure both from the starting structure and from a learned potential's guess.", "Formation energy: −1.637 eV per atom, from bcc Na (space group Im-3m), hcp Fe (space group P6_3/mmc; LDA puts this form 160 meV per atom lower than bcc Fe) and O₂ molecules.", "Magnetism: antiferromagnetic, with no net moment. Spins are opposed in all of the Fe–Fe pairs at 3.24 Å and in all at 3.27 Å. The spins form alternating (010) layers, 1.8 Å apart. The moments within atomic spheres, whose radii are about 0.4 of each atom's shortest bond and so grow with it, are Fe ±2.96 μB.", "This is the lowest state found from 20 collinear starts. On one structure close to the final one, rougher runs with fewer k-points give the states these energies in meV per Fe, by the share of Fe–Fe pairs that are opposed: this order (all at 3.24 Å and all at 3.27 Å), −804; none at 3.24 Å and all at 3.27 Å, −425; all at 3.24 Å and none at 3.27 Å, −403; none at 3.24 Å and half at 3.27 Å, −186; parallel (1.9 μB on Fe), 0. With each relaxed and with the full k-points, this state lies 810 meV per Fe below parallel spins. The list leaves out further states, from −174 up. In the list, the states at −186 and 0 are metals.", "Band gap (LDA): 1.21 eV, indirect, from the zone-boundary point k = (0, 0.5, 0.5) to the zone-boundary point k = (0.5, 0.5, 0.5). The least direct gap is 1.23 eV, at the zone-boundary point k = (0.5, 0.5, 0.5). Here k is in the reciprocal axes of the conventional cell."]}, "run_times": {"this_calculation": ["LDA single point, 15 runs (16 atoms): from 7 s (96 k-points, light settings) to 16 s (128 k-points, spin-polarised, light settings) on 4 vCPUs (AMD EPYC), summing to 3.1 min.", "LDA single point, 13 runs (spin-polarised): from 9 s (32 atoms, 48 k-points, light settings) to 71 s (32 atoms, 4×4×4 k-mesh, light settings) on 16 vCPUs, summing to 3.7 min.", "LDA relaxation, 4 runs (16 atoms): from 8 s (48 k-points, spin-polarised, 6 steps) to 30 s (200 k-points, 10 steps) on 16 vCPUs (AMD EPYC), summing to 63 s.", "LDA single point with band energies, 2 runs (16 atoms, 200 k-points, spin-polarised): 10 s (bands at 31 k-points) and 15 s (bands at 106 k-points) on 16 vCPUs (AMD EPYC).", "Together these used 95 vCPU-minutes."]}}